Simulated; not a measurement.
{"formula": "Fe4ZnAl5", "space_group": "Pmmm", "property": "magnetocrystalline anisotropy and orbital moments", "method": {"name": "r²SCAN with spin–orbit coupling, in the projected form, by second variation, summed by tetrahedra", "program": "dft", "known_error": "On 20 ferromagnetic metals in our tests, given their measured structures and orders, it had the measured easy direction for 16 and the anisotropy constant within a factor of two for 10, but another order can reverse its sign. r²SCAN has no unique form for spins that can tilt. On 60 random magnets with small cells, in the DFT code but with smearing, older PAW data and coarser k-meshes, the spin–orbit part in its multicollinear form, which we trust less, differed from the projected form's by a median of 21%, and had the other sign for 6. In the projected form, second variation came within 10% of self-consistent runs for 56 of the 58 of those that had both."}, "notes": ["Spin–orbit coupling is added to the collinear state by second variation. In r²SCAN the spin moments within atomic spheres are Fe1 ±2.04, Fe2 ±2.23, Zn ±0.06 μB.", "The remaining notes are on the crystal's structure and ground state.", "r²SCAN puts the magnetic metals Cr, Fe and Co too low in energy beside many of their compounds, so one that has been made can seem unstable, most of all where that element is among its competing phases.", "r²SCAN can give a metal moments that are too large, or that the real one lacks, and can choose the wrong order."], "caution": "The crystal's structure or ground state is in some doubt; see the notes after the results.", "structure": {"cell": {"a": 2.79, "b": 3.366, "c": 13.772}, "sites": [["Fe", "2q", 0, 0, 0.2012], ["Fe", "2q", 0, 0, 0.401], ["Zn", "1a", 0, 0, 0], ["Al", "1h", 0.5, 0.5, 0.5], ["Al", "2t", 0.5, 0.5, 0.1092], ["Al", "2t", 0.5, 0.5, 0.3017]], "relaxed_in": "r²SCAN", "starting_structure": "a calculated one from the Alexandria database"}, "values": {"anisotropy_constant_MJ_per_m3": 0.063, "anisotropy_energy_meV_per_magnetic_atom": 0.013, "easy_axis": "a", "hard_axis": "b", "direction_is_clear_of_the_k_point_error": true, "orbital_moments_μB": {"spins along a": {"Fe1": 0.048, "Fe2": 0.047}, "spins along c": {"Fe1": 0.046, "Fe2": 0.048}}}, "ground_state": {"method": "r²SCAN", "program": "dft", "energy_above_hull_meV_per_atom": 68, "magnetic_order": "antiferromagnetic"}, "notes_on_the_results": {"notes": ["In the calculated order, spins are opposed in all of the Fe2–Fe2 pairs at 2.73 Å and in all of the Fe1–Fe2 pairs at 2.75 Å. An element's sites are numbered as they come in the structure. The real crystal's pattern can be another.", "The easiest direction is a. Spins along c cost 0.0128 meV per magnetic atom more, and along b, the hardest, 0.0940. The barrier between the first two is K = 0.063 MJ/m³, to within about 0.005 from the k-points and how they are summed.", "In meV per magnetic atom, the energy along c less that along a is made of +0.0155 from spin–orbit coupling in second variation with smearing, +0.0022 from removing the smearing and −0.0049 from the dipolar fields between the atoms (without a sample's shape). Half the change in each element's spin–orbit energy is Fe +0.0165, Zn −0.0023, Al +0.0012. That splits what two elements cause together equally between them, and would add up to the first part if second order were exact.", "Orbital moments are means over a site's atoms, projected on orthogonalised (Löwdin) atomic orbitals, in second variation, and positive where parallel to the atom's spin.", "The dipolar part is summed over the spin density of the run without spin–orbit coupling. It leaves out each atom's field on itself, taking an atom to be all the points that lie nearest to it. With touching spheres as the atoms, it would be −0.0047 meV per magnetic atom, in place of −0.0049.", "In its projected form, r²SCAN sees the spin density only along the direction that is being tested, so a tilt of the spins away from that direction has no exchange field.", "The finest k-mesh has 1,120 points. The directions' energies are summed on it by tetrahedra, which have no smearing but converge more slowly with the k-mesh. The density, the spin and orbital moments and the elements' shares have a Gaussian smearing of 0.1 eV. The PAW data and the cutoff, of 561 eV, are the defaults of the DFT code.", "The anisotropy is for 0 K, and includes the dipolar energy. We haven't tested the orbital moments against measurements. The anisotropy belongs to the distorted crystal, and can be quite different in space group P4/mmm, with which the relaxation began.", "The remaining notes are on the crystal's structure and ground state.", "The crystal's relaxation began in space group P4/mmm with 10 atoms in the primitive cell, and didn't keep that symmetry.", "Against the structure on which the magnetic orders were first compared, the lowest one's relaxation strains the crystal by up to 10.3%."]}, "run_times": {"this_property": ["r²SCAN single point (20 atoms, 140 k-points, spin-polarised): 11 s on 8 vCPUs (AMD EPYC).", "NumPy and SciPy, dipolar sum over the spin density: 4 s on 8 vCPUs (AMD EPYC).", "r²SCAN single point with force-theorem magnetic anisotropy, continued from the converged state, 2 runs (20 atoms, 140 k-points, spin-polarised): 44 s and 2.7 min (1,120-point k-mesh for the non-self-consistent bands) on 8 vCPUs (AMD EPYC).", "Together these used 29 vCPU-minutes."]}}